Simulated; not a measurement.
{"formula": "TiCoCuGa", "space_group": "F-43m", "property": "magnetic moments under pressure", "method": {"name": "r²SCAN, from cells of slightly less and more volume with the shape and atoms relaxed, at 0 K", "program": "dft", "known_error": "In our tests of r²SCAN on three strongly magnetic metals, the net moment's fall with pressure was within 12% of the measured one in two of them, but three times too small in YFe₂, and in 29 crystals whose d ln m/d ln V was 1 or more, another meta-GGA found no magnetic order in half, and typically differed by a factor of two in the rest."}, "notes": ["The remaining notes are on the crystal's structure and ground state.", "r²SCAN puts the magnetic metals Cr, Fe and Co too low in energy beside many of their compounds, so one that has been made can seem unstable, most of all where that element is among its competing phases.", "r²SCAN can give a metal moments that are too large, or that the real one lacks, and can choose the wrong order."], "caution": "The crystal's structure or ground state is in some doubt; see the notes after the results.", "structure": {"cell": {"a": 5.91}, "sites": [["Ti", "4a", 0, 0, 0], ["Co", "4c", 0.25, 0.25, 0.25], ["Cu", "4d", 0.75, 0.75, 0.75], ["Ga", "4b", 0.5, 0.5, 0.5]], "relaxed_in": "r²SCAN", "starting_structure": "a calculated one from the Open Quantum Materials Database"}, "values": {"log_moment_slope_with_log_volume": 1.51, "hydrostatic_bulk_modulus_GPa": 156}, "ground_state": {"method": "r²SCAN", "program": "dft", "energy_above_hull_meV_per_atom": 61, "magnetic_order": "antiferromagnetic"}, "notes_on_the_results": {"notes": ["With 2% less and more volume (steps of 0.02 in ln V), and the shape and atoms relaxed, in the same magnetic order, the pressure changes by +3.26 and −2.98 GPa, which is a bulk modulus of 156 GPa.", "The integral of the spin density's size, which is 0.45 μB per atom, changes by −3.07% when squeezed and by +2.97% when stretched, so d ln m/d ln V is 1.51.", "The remaining notes are on the crystal's structure and ground state.", "In its magnetic order, a distortion strains the crystal by up to 0.2% and shifts atoms by up to 0.02 Å, which is averaged out in the structure that is given."]}, "run_times": {"this_property": ["r²SCAN relaxation in a fixed cell, 5 runs (8 atoms, 864 k-points, spin-polarised): from 9 s (1 step) to 36 s (2 steps) on 16 vCPUs, summing to 93 s."]}}